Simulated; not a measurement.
{"material": "amorphous In₄₆Ga₂₇Zn₂₇ oxide", "nominal_atomic_percent": {"Ga": 11.42, "In": 19.45, "O": 57.72, "Zn": 11.42}, "how_its_cells_were_made": "The learned potential PET-MAD-S 1.6 cooled 6 melts of about 98 atoms (starting temperature 3200 to 3400 K) at 71 to 74 K/ps, with its pressure corrected to DFT's, to 45% of their starting temperature, and then to 300 K in a few ps. VASP, in r²SCAN+rVV10 without spin, then relaxed each glass's atoms and volume at 0 K. Springs kept the hot anions from pairing. So fast a quench leaves more disorder than a real glass has, and the composition may really crystallise or unmix.", "cells": 6, "density": {"method": "The volume that VASP's r²SCAN+rVV10 gave after the learned potential's quench.", "known_error": "It was 4% from the measured density (root mean square) in 45 oxide glasses and dense films.", "g_per_cm3": 6.19}, "thermal_conductivity": {"method": "Calculated by the harmonic theory of Allen and Feldman, in r²SCAN+rVV10 without spin, by our plane-wave PAW DFT code. That relaxed each cell's atoms again at its volume, to 0.003 eV/Å, and found its force constants by perturbation theory, at 500 eV and Γ. They were interpolated to 4×4×4 wavevectors, with the long-ranged forces of the Born charges. A mode's diffusivity sums its couplings to the others by the heat flux, and we gave that sum's delta function a Gaussian's standard deviation of 0.95 to 1 meV, which is four spacings of the lower half of the modes. The modes have Bose–Einstein statistics, and the structure is frozen at every temperature. Anharmonicity, the long free paths of sound waves, any electrons' heat and a film's interfaces are left out.", "known_error": "It usually reads low, and it failed its check on films. For about 55 bulk oxide glasses at room temperature, it gave a median 0.8 of the measured value, and 0.65 to 1.1 for eight in ten. About a quarter of those were measured as diffusivities, which we multiplied by our own heat capacities. For 19 oxide and nitride films the median was 0.8 too, but that range was 0.5 to 1.6, and it predicted the changes between one laboratory's films no better than assuming none. In–Zn and In–Ga–Zn oxides read 0.45 to 0.75, and no oxide of Hf or Zr could be checked. Other temperatures are nearly unchecked, and the cold values can be much lower still, as Si₃N₄'s was at 100 K.", "numerical_tests": "In tests on three to fourteen oxide cells each, other k-points, a higher cutoff or HSE06 moved the value at 300 K by under 2%. Twice the atoms moved Al₂O₃'s by 2%, and SiO₂'s by −1 ± 8%. VASP's force constants, with our own sum, agreed within 3% in two cells.", "at_300_k_w_per_m_k": 0.795, "its_standard_error_over_the_cells": 0.01, "by_cell_at_300_k_w_per_m_k": {"1": 0.741, "2": 0.771, "3": 0.819, "4": 0.8, "5": 0.794, "6": 0.843}, "thermal_diffusivity_at_300_k_mm2_per_s": 0.308, "by_temperature_w_per_m_k": {"100 K": 0.459, "150 K": 0.597, "200 K": 0.689, "250 K": 0.752, "300 K": 0.795, "400 K": 0.846, "500 K": 0.874, "600 K": 0.89}}, "minimum_thermal_conductivity": {"method": "Cahill and Pohl's formula, for comparison, with the speeds of sound from Voigt's averages of VASP's r²SCAN+rVV10 elastic constants. For those a learned potential proposed how the ions follow a strain.", "known_error": "For about 75 oxides and nitrides, the value at 300 K was a median 1.0 times the measured one, and 0.7 to 1.6 for eight in ten. Such cells' Young's moduli average about a fifth under the measured ones, so the speeds are probably a tenth low.", "longitudinal_and_transverse_speeds_km_per_s": [5.13, 2.58], "at_300_k_w_per_m_k": 0.94, "at_high_temperature_w_per_m_k": 1.1}, "thermodynamics": {"method": "Our harmonic sums over the same r²SCAN+rVV10 modes of our DFT code, at constant volume.", "known_error": "They weren't checked against measurements. They leave out anharmonicity, expansion, the glass transition and the configurational entropy.", "heat_capacity_j_per_g_k": {"100 K": 0.189, "150 K": 0.273, "200 K": 0.337, "250 K": 0.383, "300 K": 0.416, "400 K": 0.458, "500 K": 0.481, "600 K": 0.495}, "vibrational_entropy_at_300_k_j_per_k_and_mole_of_atoms": 22.0, "zero_point_energy_mev_per_atom": 62.2}, "vibrations": {"method": "Our sums over the same harmonic r²SCAN+rVV10 modes and Allen–Feldman diffusivities of our DFT code, with the cells pooled. A participation ratio is 1 where all atoms share a mode's energy equally.", "known_error": "They weren't checked against measurements. In four cells of various glasses, VASP's wavenumbers agreed within about 5 cm⁻¹ (root mean square). So small a cell describes the lowest band poorly, and overstates a localised mode's participation ratio.", "columns": ["per cent of the modes", "their mean diffusivity in mm²/s", "per cent of the conductivity at 300 K", "their mean participation ratio at Γ", "per cent of the infrared intensity at Γ, by the Born charges of every cell"], "by_wavenumber_per_cm": {"0 to 50": [1.8, 0.866, 6.4, 0.18, 0.3], "50 to 100": [9.4, 0.462, 17.7, 0.29, 1.3], "100 to 150": [12.6, 0.403, 20.3, 0.33, 2.2], "150 to 200": [10.2, 0.368, 14.6, 0.39, 3.9], "200 to 250": [8.6, 0.286, 9.3, 0.39, 4.5], "250 to 300": [7.7, 0.207, 5.7, 0.36, 8.2], "300 to 350": [6.6, 0.204, 4.6, 0.29, 11.6], "350 to 400": [6.0, 0.226, 4.3, 0.26, 13.6], "400 to 450": [6.1, 0.248, 4.4, 0.25, 15.0], "450 to 500": [6.3, 0.244, 4.2, 0.25, 12.3], "500 to 550": [6.2, 0.216, 3.3, 0.24, 8.0], "550 to 600": [5.5, 0.187, 2.3, 0.19, 6.5], "600 to 650": [5.0, 0.151, 1.5, 0.15, 5.2], "650 to 700": [4.0, 0.131, 1.0, 0.13, 3.6], "700 to 750": [2.8, 0.067, 0.3, 0.06, 2.6], "750 to 800": [1.3, 0.026, 0.1, 0.03, 1.2], "800 to 850": [0.1, 0.025, 0.0, 0.02, 0.1]}}, "dielectric_response": {"method": "Perturbation theory in r²SCAN+rVV10 by our DFT code, on a shifted 2×2×2 mesh, with the ions' part from the harmonic modes at Γ. One soft mode can dominate that part in a cell, so these are medians over every cell.", "known_error": "These weren't themselves checked against measurements. In 356 oxide cells both constants were a median 2% above those of a method in VASP, whose static constant erred by about 25% against measured oxides. That one was 1.6 to 1.8 times too high for five of nine films with much La or Zr, and only 0.4 to 0.6 of the four highest measured constants, those of Nb₂O₅, SrTa₂O₆, LaLuO₃ and a bismuth borate.", "electronic_dielectric_constant": 4.22, "static_dielectric_constant": 14.4, "mean_born_charges_e": {"Ga": 2.93, "In": 3.21, "O": -2.09, "Zn": 2.16}}, "run_times": ["r²SCAN+rVV10 relaxation, perturbation theory with a field and Allen–Feldman sums in our DFT code, 6 runs (97 to 104 atoms): 558 to 749 s each on 16 vCPUs (AMD EPYC)."]}